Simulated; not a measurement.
{"what": "The passage of one Nb atom through monolayer 1H-WS₂ with two S vacancies, one in each face and as close as they can be.", "series": ["Metals through monolayer 1H-WS₂ with two S vacancies, one in each face and as close as they can be (the metal changes)", "Nb through openings in monolayer 1H-WS₂ (the opening changes)", "Nb through sheets with two chalcogen vacancies, one in each face and as close as they can be (the sheet changes)"], "method": "Plane-wave PAW DFT in our DFT code, with a smooth cutoff about 330 eV, Gaussian smearing of 0.01 eV, a dipole correction and a search for lower electronic states at each minimum and top. Structures, and every value that names no other method, are from r²SCAN+rVV10 on Γ alone, at its own lattice constant. The values of HSE06+rVV10, rev-vdW-DF2, RPBE are single points at those structures, and not their own minima or saddles. HSE06's rVV10 has our DFT code's own fitted damping. RPBE has no dispersion. Each value under energies includes the change that r²SCAN+rVV10 gave on a Γ-centred 3×3 k-mesh. The periodic cell is neutral, with one guest, and the sheet free-standing, with no substrate, metal film or field. Energies are static, with no zero-point or thermal terms, and with collinear spin and no spin–orbit coupling.", "search": "The learned potential PET-MAD-S 1.6 proposed the structures: it dropped the atom on up to ten spots of each face (or of one, where they're alike) and put it at 16 random places in the sheet, all within 2.4 Å of the defect's middle, and relaxed 13 ways through, of which 3 had their minima relaxed in DFT. The minima and tops given here were then relaxed in r²SCAN+rVV10, with every atom free and the cell fixed, the tops by a climbing elastic band. The atom was also dropped into the widest channel in r²SCAN+rVV10 itself. The path is the lowest over all those hops, which may be joined through copies by symmetry. Hops that looked far lower than the highest weren't climbed. No path was tried on which the atom stays behind in place of one of the sheet's, so a lower route may exist.", "lab_check": "The barriers are unchecked, as we found no measured one for a metal's passage through a known opening. Against related measurements, mostly on supported sheets or bulk crystals, r²SCAN+rVV10 missed two of our marks. Taking a top under the free atom's energy plus 0.3 eV as passable, it gave 4 of 5 reported outcomes (3 of them inferred with DFT's help), but not the only one that was blocked, Au at bilayer silica. For K on graphene it gave a binding 46% (0.46 eV) stronger, and a height just over 7% lower, than those on graphite, against marks of 25% and 7%. It met our marks on 6 bond lengths in graphene's holes (1.2% off on average; 4 are EXAFS fits of N-doped carbon powders) and on adatoms' sites and magnetism (5 of 6 right, but not Co's site).", "known_errors": "The search can miss a lower path or minimum. A second one, with other random starts and twice the effort, moved 5 of 58 random cases' barriers by over 0.1 eV: one down by 0.4 eV (53%), and four up by 8 to 14%. Another learned potential led DFT to a barrier over 0.1 eV lower in 2 of 27 (by 4 to 5%), and to such a deeper minimum in 1 of 28 (by 7% of its binding). Cells about twice as large moved 10 barriers by 0.05 eV on average (1.5% of their mean, but 45% of the smallest), and their binding energies by up to 7%, though the cases that depend most on the k-mesh weren't among them. In 4 cases VASP, on the same structures, differed by up to 0.02 eV in the barrier (at most 8%) and up to 0.13 eV in the binding energy (29% of that one).", "definitions": "A minimum counts if the guest has pulled none of the sheet's atoms from its place and lies within 3.2 Å of the defect's axis, or else only where no other was found. A landing is the lowest such one that an atom dropped from that side relaxed into, which can lie within the sheet, or at which the proposed paths stopped at over 2.1 Å from the middle on that side, if the way from there has the same top. A barrier is the path's top over that landing, so it leaves out the energy to get away again afterwards. The binding energy is the free atom's and the empty sheet's, less that of the deepest minimum that counts, which needn't lie on the path. A height is over the sheet's middle plane, as that lies about the atom. The solid metal is bcc Nb.", "empty_sheet": {"cell": "W27S52", "unstrained_lattice_constant_A": 3.17, "faces_are_alike": true, "widest_straight_channel_radius_to_the_nuclei_A": 1.73, "cell_moment_muB": {"r²SCAN+rVV10": 0.0, "HSE06+rVV10": 0.0, "rev-vdW-DF2": 0.0, "RPBE": 0.0}, "highest_filled_and_lowest_empty_level_from_the_upper_vacuum_eV": {"r²SCAN+rVV10": [-5.91, -4.51], "HSE06+rVV10": [-6.18, -4.34]}, "about": "This is the lowest form that was found from starts near the plain cut. One whose atoms have hopped to other sites could be lower.", "largest_move_as_the_opening_relaxed_A": 0.19}, "free_atom_moment_muB": {"r²SCAN+rVV10": 5.0, "HSE06+rVV10": 5.0, "rev-vdW-DF2": 5.0, "RPBE": 5.0}, "energies": {"barrier_from_above_eV": {"r²SCAN+rVV10": 4.16, "HSE06+rVV10": 3.99, "rev-vdW-DF2": 4.15, "RPBE": 4.46}, "binding_energy_eV": {"r²SCAN+rVV10": 4.9, "HSE06+rVV10": 5.14, "rev-vdW-DF2": 5.3, "RPBE": 4.23}, "top_over_the_free_atom_eV": {"r²SCAN+rVV10": -0.74, "HSE06+rVV10": -1.14, "rev-vdW-DF2": -1.15, "RPBE": 0.23}, "deepest_minimum_over_the_solid_metal_eV": {"r²SCAN+rVV10": 1.87}, "top_over_the_solid_metal_eV": {"r²SCAN+rVV10": 6.02}, "deepest_minimum_over_an_adatom_on_the_perfect_sheet_eV": {"r²SCAN+rVV10": -2.83, "HSE06+rVV10": -3.04, "rev-vdW-DF2": -2.88, "RPBE": -2.64}, "top_over_an_adatom_on_the_perfect_sheet_eV": {"r²SCAN+rVV10": 1.33, "HSE06+rVV10": 0.96, "rev-vdW-DF2": 1.27, "RPBE": 1.82}}, "agreement": {"barrier_from_above": "The 4 functionals span 0.47 eV (11% of r²SCAN+rVV10's value), and agree on the sign.", "binding_energy": "The 4 functionals span 1.07 eV (22% of r²SCAN+rVV10's value), and agree on the sign.", "top_over_the_free_atom": "The 4 functionals span 1.38 eV (186% of r²SCAN+rVV10's value), and differ in sign."}, "rates": {"about": "log₁₀ of the passages a second of an atom at the upper landing, by Arrhenius's law with an assumed, and not calculated, attempt frequency of 10¹³ per second. It leaves out getting away on the far side, and the atom's leaving by easier ways.", "at_100_C": {"r²SCAN+rVV10": -43.2, "HSE06+rVV10": -40.9, "rev-vdW-DF2": -43.1, "RPBE": -47.2, "spread_in_decades": 6.3}, "at_400_C": {"r²SCAN+rVV10": -18.1, "HSE06+rVV10": -16.9, "rev-vdW-DF2": -18.1, "RPBE": -20.4, "spread_in_decades": 3.5}}, "landing_from_above": {"height_A": 1.98, "nearest_neighbours_A": {"W": [2.6, 2.6, 2.71]}, "guest_hirshfeld_moment_muB": 0.74, "guest_bader_charge_e": 0.89, "largest_move_of_a_sheet_atom_A": 0.11, "cell_moment_muB": {"r²SCAN+rVV10": 1.0, "HSE06+rVV10": 1.0, "rev-vdW-DF2": 1.0, "RPBE": 1.0}, "highest_filled_and_lowest_empty_level_from_the_upper_vacuum_eV": {"r²SCAN+rVV10": [-4.71, -4.1], "HSE06+rVV10": [-5.09, -3.89]}}, "top_of_the_path": {"height_A": 0.0, "nearest_neighbours_A": {"W": [2.35, 2.49, 2.7, 2.94], "S": [2.68, 2.68]}, "guest_hirshfeld_moment_muB": 0.53, "guest_bader_charge_e": 0.74, "sheet_bonds_opened": ["W–W from 2.84 to 4.49 Å", "W–W from 2.84 to 4.80 Å"], "sheet_bonds_made": ["S–W from 4.14 to 2.55 Å", "S–W from 4.14 to 2.55 Å"], "largest_move_of_a_sheet_atom_A": 1.64, "cell_moment_muB": {"r²SCAN+rVV10": 1.0, "HSE06+rVV10": 1.0, "rev-vdW-DF2": 1.0, "RPBE": 1.0}, "highest_filled_and_lowest_empty_level_from_the_upper_vacuum_eV": {"r²SCAN+rVV10": [-5.3, -4.63], "HSE06+rVV10": [-5.54, -4.37]}, "energy_of_bending_the_sheet_alone_eV": 5.88}, "path": {"about": "From above to below, in r²SCAN+rVV10, without the finer mesh. Energies count from the landing from above, and the images' include the smearing's entropy.", "steps": [{"minimum_eV": 0.0, "height_A": 1.98, "nearest_neighbours_A": {"W": [2.6, 2.6, 2.71]}}, {"hop": "climbed", "top_eV": 4.08, "images_height_A": [1.98, 1.8, 1.41, 0.75, 0.0, -0.68, -1.44, -1.82, -1.98], "images_eV": [0.0, 0.13, 2.35, 3.79, 4.08, 3.89, 2.03, 0.07, 0.0], "images_cell_moment_muB": [1.0, 1.0, 1.0, 1.0, 1.0, 1.0, 1.0, 1.0, 1.0]}, {"minimum_eV": 0.0, "height_A": -1.98, "nearest_neighbours_A": {"W": [2.6, 2.6, 2.71]}}], "crosses_this_far_from_the_axis_A": 1.0, "higher_paths_tops_eV": [4.2]}, "structures": {"about": "Cartesian positions in Å, from r²SCAN+rVV10, of the guest and of 24 of the sheet's atoms about its way.", "cell": [[14.265, 8.236, 0.0], [-14.265, 8.236, 0.0], [0.0, 0.0, 17.0]], "empty": ["W 3.12 -1.80 0.00", "W 1.42 0.82 0.00", "S 3.05 0.02 1.56", "S 3.05 0.02 -1.56", "W -1.42 0.82 0.00", "W -3.15 3.62 0.00", "S -1.54 2.64 1.56", "S -1.54 2.64 -1.56", "W 0.00 3.60 0.00", "S 1.54 2.64 1.56", "S 1.54 2.64 -1.56", "W -1.56 -4.54 0.00", "W -3.12 -1.80 0.00", "S -1.51 -2.65 1.56", "S -1.51 -2.65 -1.56", "W 1.56 -4.54 0.00", "W 0.00 -1.64 0.00", "S 1.51 -2.65 1.56", "S 1.51 -2.65 -1.56", "S -4.73 -2.73 1.56", "S -4.73 -2.73 -1.56", "W -4.71 0.92 0.00", "S -3.05 0.02 1.56", "S -3.05 0.02 -1.56"], "landing_from_above": ["Nb -0.16 -0.09 1.96", "W 3.15 -1.81 -0.01", "W 1.47 0.85 0.00", "S 3.06 0.00 1.57", "S 3.10 -0.01 -1.57", "W -1.49 0.85 -0.07", "W -3.15 3.63 -0.01", "S -1.54 2.64 1.54", "S -1.54 2.72 -1.59", "W 0.01 3.63 -0.01", "S 1.53 2.65 1.57", "S 1.54 2.69 -1.57", "W -1.57 -4.54 -0.01", "W -3.16 -1.82 -0.03", "S -1.53 -2.62 1.56", "S -1.58 -2.70 -1.61", "W 1.57 -4.55 -0.01", "W -0.01 -1.72 -0.07", "S 1.52 -2.65 1.54", "S 1.59 -2.69 -1.59", "S -4.74 -2.74 1.55", "S -4.77 -2.75 -1.57", "W -4.71 0.91 -0.01", "S -3.03 -0.01 1.56", "S -3.13 -0.02 -1.61"], "top_of_the_path": ["Nb -0.99 0.00 0.00", "W 3.23 -1.88 0.00", "W 1.59 0.76 0.00", "S 3.15 -0.06 1.58", "S 3.15 -0.06 -1.58", "W -2.79 1.73 0.00", "W -3.11 4.16 0.00", "S -1.63 3.00 1.62", "S -1.63 3.00 -1.62", "W 0.02 3.67 0.00", "S 1.54 2.61 1.55", "S 1.54 2.61 -1.55", "W -1.53 -4.57 0.00", "W -3.20 -1.95 0.00", "S -1.48 -2.73 1.56", "S -1.48 -2.73 -1.56", "W 1.68 -4.61 0.00", "W 0.22 -2.00 0.00", "S 1.72 -2.81 1.63", "S 1.72 -2.81 -1.63", "S -4.77 -2.80 1.58", "S -4.77 -2.80 -1.58", "W -5.01 0.64 0.00", "S -3.16 -0.10 1.59", "S -3.16 -0.10 -1.59"]}, "run_times": ["relaxation with r²SCAN+rVV10 in our DFT code (3 atoms): 5 s on 8 vCPUs (AMD EPYC).", "starting structures, relaxed by the learned potential PET-MAD-S 1.6 (79 atoms): 45 s on 4 vCPUs (AMD EPYC).", "r²SCAN+rVV10 relaxations in our DFT code, with searches for lower electronic states, 17 runs (79 to 80 atoms): 65 to 215 s each on 16 vCPUs (AMD EPYC, Intel Xeon).", "a search for resting places and paths, by the learned potential PET-MAD-S 1.6 (80 atoms): 937 s on 8 vCPUs (AMD EPYC).", "r²SCAN+rVV10 climbing elastic band in our DFT code, with a search for lower electronic states at its top, 3 runs (80 atoms): 881 to 2,900 s each on 16 vCPUs (AMD EPYC, Intel Xeon).", "single points in our DFT code, with searches for lower electronic states, by r²SCAN+rVV10, rev-vdW-DF2, RPBE, 4 runs (1 to 80 atoms): 87 to 457 s each on 16 vCPUs (AMD EPYC).", "HSE06+rVV10 single point in our DFT code, started from r²SCAN+rVV10's, with searches for lower electronic states, 4 runs (1 to 80 atoms): 16 to 33 s each on one H200.", "single points in our DFT code, with searches for lower electronic states, by r²SCAN+rVV10 (79 atoms): 130 s on 16 vCPUs (AMD EPYC).", "r²SCAN+rVV10 relaxation of the solid metal in our DFT code (1 atoms): 13 s on 8 vCPUs (AMD EPYC)."]}